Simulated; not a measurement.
{"material": "amorphous Ti₀.₈Y₀.₂O₁.₉ on GaN", "family": "amorphous insulators on GaN and silicon carbide", "design": {"channel": "GaN", "host": "Ti", "guest": "Y", "share": 0.2, "nitrogen": 0}, "what": "one periodic stack of amorphous Ti₀.₈Y₀.₂O₁.₉ and GaN(0001), with two interfaces", "formula": "Ga120Ti32Y8H18N120O85", "method": "Quenched from the melt with the learned potential PET-MAD, and partly relaxed in r²SCAN with the channel's inner planes held. The barriers use this stack's line-up, HSE06 edges for the channel, and dielectric-dependent PBE0 edges for the vibrating glass. The channel is two mirrored halves, whose backs are capped with hydrogen and face each other across a gap.", "check_against_measurements": {"summary": "Barriers for holes were compared with 18 photoemission values from three groups, mostly of simple oxides on GaN. A change of insulator within one group's values was 0.63 eV off, against 1.03 eV for predicting no change, but among the metal oxides alone it was hardly better than predicting no change. Barriers for electrons failed the same check (1.6 eV off, no better than no change), and oxynitrides, the interface's own dipole and the other properties are unchecked.", "properties": {"barrier for holes": {"bar": "missed, with an error in a change of 0.63 eV, where 0.5 was allowed and predicting no change gives 1.03", "least_change_taken_as_resolved": "0.65 eV"}}, "failed": {"barrier for electrons": "an error in a change of 1.63 eV, against a bar of 0.50 and 1.60 for predicting no change"}}, "caveats": ["The hybrid's gaps of these glasses can miss those of real films by about 2 eV either way. Silica's is 9.9 eV against a measured 8.9 (Afanas'ev and Stesmans, 2000), and MgO's barriers on GaN are 2.3 eV for holes and 0.1 for electrons, against a measured 1.2 and 2.8 (Supardan and colleagues, 2019)."], "caution": "Some of these results are doubtful; see the notes after them.", "against_photoemission": "This very pair wasn't compared. In the check's TiO₂ on GaN, the insulator's conduction edge over the channel's valence edge is 0.53 eV above one group's measured value, and the barrier for holes is 0.34 eV above one group's measured value. This design may miss by another amount.", "quench_ps": 14.1, "barriers_ev": {"electrons": 1.001, "holes": 0.774}, "r2scan_gap_at_one_k_point_ev": 2.42, "largest_force_left_ev_angstrom": 0.046, "structure_from_learned_potential": {"lattice_angstrom": [[9.567, 5.524, 0.0], [-9.567, 5.524, 0.0], [0.0, 0.0, 45.921]], "sites_fractional": [["Ga", 0.9939, 0.4965, 0.6089], ["Ga", 0.1634, 0.8347, 0.6106], ["Ga", 0.9928, 0.9955, 0.6109], ["Ga", 0.1592, 0.3284, 0.608], ["Ga", 0.3258, 0.6625, 0.6111], ["Ga", 0.3306, 0.1656, 0.611], ["Ga", 0.4966, 0.4969, 0.6128], ["Ga", 0.6558, 0.8296, 0.6121], ["Ga", 0.4934, 0.9969, 0.6108], ["Ga", 0.6623, 0.3302, 0.6104], ["Ga", 0.8313, 0.6655, 0.6106], ["Ga", 0.8254, 0.165, 0.6125], ["N", 0.1613, 0.6662, 0.597], ["N", 0.3294, 0.9995, 0.5966], ["N", 0.1617, 0.1612, 0.5973], ["N", 0.3313, 0.498, 0.5975], ["N", 0.4909, 0.8298, 0.5965], ["N", 0.4962, 0.3324, 0.5968], ["N", 0.6631, 0.665, 0.5986], ["N", 0.8255, 0.997, 0.5984], ["N", 0.6594, 0.1631, 0.5967], ["N", 0.8276, 0.498, 0.5965], ["N", 0.9957, 0.8309, 0.5964], ["N", 0.9903, 0.3282, 0.5957], ["Ga", 0.1665, 0.6672, 0.5544], ["Ga", 0.3334, 0.0001, 0.5544], ["Ga", 0.1663, 0.1652, 0.5544], ["Ga", 0.3342, 0.5005, 0.5547], ["Ga", 0.4989, 0.8332, 0.5544], ["Ga", 0.4996, 0.3334, 0.5546], ["Ga", 0.6661, 0.6664, 0.5552], ["Ga", 0.832, 0.9998, 0.5552], ["Ga", 0.6659, 0.1661, 0.5545], ["Ga", 0.8324, 0.4998, 0.5541], ["Ga", 0.9997, 0.833, 0.5542], ["Ga", 0.9977, 0.3321, 0.5538], ["N", 0.0, 0.5, 0.5405], ["N", 0.1667, 0.8333, 0.5405], ["N", 0.0, 0.0, 0.5405], ["N", 0.1667, 0.3333, 0.5405], ["N", 0.3333, 0.6667, 0.5405], ["N", 0.3333, 0.1667, 0.5405], ["N", 0.5, 0.5, 0.5405], ["N", 0.6667, 0.8333, 0.5405], ["N", 0.5, 0.0, 0.5405], ["N", 0.6667, 0.3333, 0.5405], ["N", 0.8333, 0.6667, 0.5405], ["N", 0.8333, 0.1667, 0.5405], ["Ga", 0.0, 0.5, 0.4979], ["Ga", 0.1667, 0.8333, 0.4979], ["Ga", 0.0, 0.0, 0.4979], ["Ga", 0.1667, 0.3333, 0.4979], ["Ga", 0.3333, 0.6667, 0.4979], ["Ga", 0.3333, 0.1667, 0.4979], ["Ga", 0.5, 0.5, 0.4979], ["Ga", 0.6667, 0.8333, 0.4979], ["Ga", 0.5, 0.0, 0.4979], ["Ga", 0.6667, 0.3333, 0.4979], ["Ga", 0.8333, 0.6667, 0.4979], ["Ga", 0.8333, 0.1667, 0.4979], ["N", 0.1667, 0.6667, 0.4839], ["N", 0.3333, 1.0, 0.4839], ["N", 0.1667, 0.1667, 0.4839], ["N", 0.3333, 0.5, 0.4839], ["N", 0.5, 0.8333, 0.4839], ["N", 0.5, 0.3333, 0.4839], ["N", 0.6667, 0.6667, 0.4839], ["N", 0.8333, 1.0, 0.4839], ["N", 0.6667, 0.1667, 0.4839], ["N", 0.8333, 0.5, 0.4839], ["N", 0.0, 0.8333, 0.4839], ["N", 1.0, 0.3333, 0.4839], ["Ga", 0.1667, 0.6667, 0.4413], ["Ga", 0.3333, 1.0, 0.4413], ["Ga", 0.1667, 0.1667, 0.4413], ["Ga", 0.3333, 0.5, 0.4413], ["Ga", 0.5, 0.8333, 0.4413], ["Ga", 0.5, 0.3333, 0.4413], ["Ga", 0.6667, 0.6667, 0.4413], ["Ga", 0.8333, 1.0, 0.4413], ["Ga", 0.6667, 0.1667, 0.4413], ["Ga", 0.8333, 0.5, 0.4413], ["Ga", 0.0, 0.8333, 0.4413], ["Ga", 1.0, 0.3333, 0.4413], ["N", 0.0, 0.5, 0.4274], ["N", 0.1667, 0.8333, 0.4274], ["N", 0.0, 0.0, 0.4274], ["N", 0.1667, 0.3333, 0.4274], ["N", 0.3333, 0.6667, 0.4274], ["N", 0.3333, 0.1667, 0.4274], ["N", 0.5, 0.5, 0.4274], ["N", 0.6667, 0.8333, 0.4274], ["N", 0.5, 0.0, 0.4274], ["N", 0.6667, 0.3333, 0.4274], ["N", 0.8333, 0.6667, 0.4274], ["N", 0.8333, 0.1667, 0.4274], ["Ga", 0.0, 0.5, 0.3848], ["Ga", 0.1667, 0.8333, 0.3848], ["Ga", 0.0, 0.0, 0.3848], ["Ga", 0.1667, 0.3333, 0.3848], ["Ga", 0.3333, 0.6667, 0.3848], ["Ga", 0.3333, 0.1667, 0.3848], ["Ga", 0.5, 0.5, 0.3848], ["Ga", 0.6667, 0.8333, 0.3848], ["Ga", 0.5, 0.0, 0.3848], ["Ga", 0.6667, 0.3333, 0.3848], ["Ga", 0.8333, 0.6667, 0.3848], ["Ga", 0.8333, 0.1667, 0.3848], ["N", 0.1667, 0.6667, 0.3708], ["N", 0.3333, 1.0, 0.3708], ["N", 0.1667, 0.1667, 0.3708], ["N", 0.3333, 0.5, 0.3708], ["N", 0.5, 0.8333, 0.3708], ["N", 0.5, 0.3333, 0.3708], ["N", 0.6667, 0.6667, 0.3708], ["N", 0.8333, 1.0, 0.3708], ["N", 0.6667, 0.1667, 0.3708], ["N", 0.8333, 0.5, 0.3708], ["N", 0.0, 0.8333, 0.3708], ["N", 1.0, 0.3333, 0.3708], ["H", 0.3333, 1.0, 0.3486], ["H", 0.1667, 0.1667, 0.3486], ["H", 0.3333, 0.5, 0.3486], ["H", 0.5, 0.8333, 0.3486], ["H", 0.6667, 0.6667, 0.3486], ["H", 0.6667, 0.1667, 0.3486], ["H", 0.8333, 0.5, 0.3486], ["H", 0.0, 0.8333, 0.3486], ["H", 1.0, 0.3333, 0.3486], ["Ga", 0.0001, 0.5028, 0.0009], ["Ga", 0.1681, 0.835, 0.0006], ["Ga", 0.003, 0.0055, 0.0006], ["Ga", 0.1689, 0.3363, 0.0015], ["Ga", 0.3345, 0.6684, 0.0015], ["Ga", 0.3333, 0.1661, 0.9989], ["Ga", 0.4994, 0.5003, 0.0016], ["Ga", 0.6719, 0.839, 0.0001], ["Ga", 0.5012, 0.0031, 0.9999], ["Ga", 0.6691, 0.3372, 0.0], ["Ga", 0.834, 0.668, 0.999], ["Ga", 0.8396, 0.1713, 0.9979], ["N", 0.1669, 0.6684, 0.0146], ["N", 0.3342, 0.0024, 0.0142], ["N", 0.1711, 0.1701, 0.0144], ["N", 0.3333, 0.5019, 0.0154], ["N", 0.5032, 0.837, 0.0133], ["N", 0.4991, 0.3315, 0.0134], ["N", 0.668, 0.6696, 0.0134], ["N", 0.8369, 0.0062, 0.0144], ["N", 0.6714, 0.1693, 0.0124], ["N", 0.8347, 0.5032, 0.0147], ["N", 0.0007, 0.8362, 0.0131], ["N", 0.0015, 0.3361, 0.0138], ["Ga", 0.1664, 0.6667, 0.0568], ["Ga", 0.3335, 0.0006, 0.0565], ["Ga", 0.1677, 0.167, 0.0567], ["Ga", 0.3331, 0.5001, 0.0572], ["Ga", 0.5008, 0.8341, 0.0563], ["Ga", 0.4996, 0.3323, 0.0563], ["Ga", 0.6674, 0.6674, 0.0563], ["Ga", 0.8341, 0.0015, 0.0565], ["Ga", 0.6681, 0.1672, 0.0557], ["Ga", 0.8336, 0.5006, 0.0566], ["Ga", 0.9999, 0.8335, 0.0561], ["Ga", 0.9997, 0.3332, 0.0564], ["N", 0.0, 0.5, 0.0705], ["N", 0.1667, 0.8333, 0.0705], ["N", 0.0, 0.0, 0.0705], ["N", 0.1667, 0.3333, 0.0705], ["N", 0.3333, 0.6667, 0.0705], ["N", 0.3333, 0.1667, 0.0705], ["N", 0.5, 0.5, 0.0705], ["N", 0.6667, 0.8333, 0.0705], ["N", 0.5, 0.0, 0.0705], ["N", 0.6667, 0.3333, 0.0705], ["N", 0.8333, 0.6667, 0.0705], ["N", 0.8333, 0.1667, 0.0705], ["Ga", 0.0, 0.5, 0.1131], ["Ga", 0.1667, 0.8333, 0.1131], ["Ga", 0.0, 0.0, 0.1131], ["Ga", 0.1667, 0.3333, 0.1131], ["Ga", 0.3333, 0.6667, 0.1131], ["Ga", 0.3333, 0.1667, 0.1131], ["Ga", 0.5, 0.5, 0.1131], ["Ga", 0.6667, 0.8333, 0.1131], ["Ga", 0.5, 0.0, 0.1131], ["Ga", 0.6667, 0.3333, 0.1131], ["Ga", 0.8333, 0.6667, 0.1131], ["Ga", 0.8333, 0.1667, 0.1131], ["N", 0.1667, 0.6667, 0.1271], ["N", 0.3333, 1.0, 0.1271], ["N", 0.1667, 0.1667, 0.1271], ["N", 0.3333, 0.5, 0.1271], ["N", 0.5, 0.8333, 0.1271], ["N", 0.5, 0.3333, 0.1271], ["N", 0.6667, 0.6667, 0.1271], ["N", 0.8333, 1.0, 0.1271], ["N", 0.6667, 0.1667, 0.1271], ["N", 0.8333, 0.5, 0.1271], ["N", 0.0, 0.8333, 0.1271], ["N", 1.0, 0.3333, 0.1271], ["Ga", 0.1667, 0.6667, 0.1697], ["Ga", 0.3333, 1.0, 0.1697], ["Ga", 0.1667, 0.1667, 0.1697], ["Ga", 0.3333, 0.5, 0.1697], ["Ga", 0.5, 0.8333, 0.1697], ["Ga", 0.5, 0.3333, 0.1697], ["Ga", 0.6667, 0.6667, 0.1697], ["Ga", 0.8333, 1.0, 0.1697], ["Ga", 0.6667, 0.1667, 0.1697], ["Ga", 0.8333, 0.5, 0.1697], ["Ga", 0.0, 0.8333, 0.1697], ["Ga", 1.0, 0.3333, 0.1697], ["N", 0.0, 0.5, 0.1836], ["N", 0.1667, 0.8333, 0.1836], ["N", 0.0, 0.0, 0.1836], ["N", 0.1667, 0.3333, 0.1836], ["N", 0.3333, 0.6667, 0.1836], ["N", 0.3333, 0.1667, 0.1836], ["N", 0.5, 0.5, 0.1836], ["N", 0.6667, 0.8333, 0.1836], ["N", 0.5, 0.0, 0.1836], ["N", 0.6667, 0.3333, 0.1836], ["N", 0.8333, 0.6667, 0.1836], ["N", 0.8333, 0.1667, 0.1836], ["Ga", 0.0, 0.5, 0.2262], ["Ga", 0.1667, 0.8333, 0.2262], ["Ga", 0.0, 0.0, 0.2262], ["Ga", 0.1667, 0.3333, 0.2262], ["Ga", 0.3333, 0.6667, 0.2262], ["Ga", 0.3333, 0.1667, 0.2262], ["Ga", 0.5, 0.5, 0.2262], ["Ga", 0.6667, 0.8333, 0.2262], ["Ga", 0.5, 0.0, 0.2262], ["Ga", 0.6667, 0.3333, 0.2262], ["Ga", 0.8333, 0.6667, 0.2262], ["Ga", 0.8333, 0.1667, 0.2262], ["N", 0.1667, 0.6667, 0.2402], ["N", 0.3333, 1.0, 0.2402], ["N", 0.1667, 0.1667, 0.2402], ["N", 0.3333, 0.5, 0.2402], ["N", 0.5, 0.8333, 0.2402], ["N", 0.5, 0.3333, 0.2402], ["N", 0.6667, 0.6667, 0.2402], ["N", 0.8333, 1.0, 0.2402], ["N", 0.6667, 0.1667, 0.2402], ["N", 0.8333, 0.5, 0.2402], ["N", 0.0, 0.8333, 0.2402], ["N", 1.0, 0.3333, 0.2402], ["H", 0.3333, 1.0, 0.2624], ["H", 0.1667, 0.1667, 0.2624], ["H", 0.3333, 0.5, 0.2624], ["H", 0.5, 0.8333, 0.2624], ["H", 0.6667, 0.6667, 0.2624], ["H", 0.6667, 0.1667, 0.2624], ["H", 0.8333, 0.5, 0.2624], ["H", 0.0, 0.8333, 0.2624], ["H", 1.0, 0.3333, 0.2624], ["O", 0.469, 0.1077, 0.9052], ["O", 0.989, 0.4908, 0.6495], ["O", 0.9545, 0.7755, 0.8692], ["O", 0.6665, 0.5308, 0.8309], ["O", 0.1688, 0.8733, 0.6505], ["Ti", 0.1791, 0.7475, 0.7277], ["O", 0.5879, 0.8221, 0.762], ["O", 0.3383, 0.0175, 0.8088], ["O", 0.1221, 0.3212, 0.6466], ["Y", 0.8336, 0.7473, 0.8258], ["Ti", 0.3696, 0.5336, 0.9386], ["Ti", 0.4401, 0.5188, 0.7139], ["O", 0.8982, 0.8512, 0.7067], ["O", 0.2901, 0.8285, 0.7618], ["Ti", 0.1738, 0.891, 0.7822], ["O", 0.1814, 0.5182, 0.9206], ["Y", 0.6229, 0.3758, 0.8626], ["Ti", 0.626, 0.2878, 0.7272], ["Ti", 0.2378, 0.6248, 0.8364], ["O", 0.9708, 0.9567, 0.6504], ["O", 0.1812, 0.5909, 0.7354], ["Y", 0.5474, 0.7873, 0.8529], ["O", 0.9955, 0.5035, 0.9599], ["O", 0.1106, 0.0312, 0.8529], ["O", 0.7068, 0.2272, 0.8686], ["O", 0.4004, 0.7533, 0.8178], ["O", 0.7158, 0.4488, 0.6994], ["Ti", 0.2315, 0.2048, 0.8376], ["O", 0.8564, 0.859, 0.9142], ["Y", 0.8253, 0.6275, 0.7364], ["O", 0.0138, 0.3876, 0.6993], ["O", 0.6117, 0.9576, 0.6943], ["O", 0.8637, 0.6666, 0.6515], ["O", 0.7778, 0.6461, 0.782], ["O", 0.4808, 0.1748, 0.7561], ["Ti", 0.3137, 0.9982, 0.6777], ["O", 0.3457, 0.5883, 0.8637], ["O", 0.1711, 0.3321, 0.9605], ["O", 0.7287, 0.2184, 0.7136], ["O", 0.6974, 0.5194, 0.9067], ["O", 0.0467, 0.8106, 0.8078], ["O", 0.7234, 0.4124, 0.7562], ["Ti", 0.8427, 0.0007, 0.9366], ["O", 0.1984, 0.2488, 0.8001], ["Y", 0.6864, 0.841, 0.7201], ["Ti", 0.8072, 0.5027, 0.9384], ["Ti", 0.6501, 0.4602, 0.7929], ["O", 0.2618, 0.4442, 0.6943], ["O", 0.7802, 0.1519, 0.6513], ["O", 0.4594, 0.6963, 0.7034], ["O", 0.0478, 0.1094, 0.9102], ["O", 0.3173, 0.8284, 0.9153], ["Ti", 0.6925, 0.6857, 0.9063], ["O", 0.6704, 0.3401, 0.651], ["O", 0.8636, 0.9681, 0.7514], ["O", 0.6876, 0.7185, 0.8693], ["Y", 0.3195, 0.2595, 0.7577], ["Ti", 0.1889, 0.6887, 0.9362], ["O", 0.6278, 0.6221, 0.7236], ["O", 0.9105, 0.1083, 0.7981], ["O", 0.9339, 0.3097, 0.8298], ["O", 0.7291, 0.023, 0.9087], ["Ti", 0.0226, 0.6538, 0.8738], ["O", 0.2929, 0.3674, 0.9119], ["O", 0.493, 0.1525, 0.693], ["O", 0.19, 0.7621, 0.852], ["Ti", 0.0291, 0.0097, 0.7341], ["Y", 0.3604, 0.6736, 0.772], ["Ti", 0.0346, 0.9524, 0.8899], ["Ti", 0.7337, 0.9628, 0.7862], ["O", 0.8357, 0.6543, 0.9592], ["O", 0.7103, 0.8542, 0.8178], ["O", 0.3322, 0.473, 0.747], ["O", 0.4805, 0.019, 0.9604], ["O", 0.2933, 0.6441, 0.6518], ["O", 0.6848, 0.3671, 0.9608], ["O", 0.4671, 0.4928, 0.9626], ["Ti", 0.6158, 0.0818, 0.8934], ["O", 0.4486, 0.3482, 0.7107], ["O", 0.1902, 0.9708, 0.9041], ["O", 0.7158, 0.8842, 0.9612], ["O", 0.1752, 0.3108, 0.8544], ["O", 0.0264, 0.6495, 0.9132], ["O", 0.1927, 0.8316, 0.9606], ["Ti", 0.6509, 0.1206, 0.6782], ["O", 0.631, 0.05, 0.7915], ["O", 0.1641, 0.9833, 0.6989], ["O", 0.3237, 0.6551, 0.9614], ["O", 0.1806, 0.5165, 0.8048], ["Ti", 0.042, 0.2871, 0.7998], ["O", 0.4721, 0.9793, 0.6517], ["Ti", 0.2021, 0.4286, 0.8851], ["O", 0.864, 0.497, 0.8599], ["Ti", 0.9746, 0.3543, 0.9331], ["O", 0.0505, 0.778, 0.7483], ["O", 0.5863, 0.7926, 0.6496], ["O", 0.3105, 0.845, 0.6972], ["Ti", 0.1422, 0.4588, 0.6683], ["O", 0.3589, 0.1723, 0.6514], ["O", 0.0024, 0.2992, 0.8948], ["Ti", 0.1227, 0.3877, 0.7282], ["Ti", 0.176, 0.191, 0.9397], ["O", 0.2999, 0.1373, 0.9569], ["O", 0.5104, 0.9554, 0.8661], ["O", 0.093, 0.5158, 0.8663], ["Ti", 0.8677, 0.5239, 0.6727], ["O", 0.8392, 0.3664, 0.9158], ["O", 0.1573, 0.0333, 0.7631], ["O", 0.0155, 0.0447, 0.9611], ["O", 0.3918, 0.2254, 0.8535], ["Ti", 0.3458, 0.994, 0.9365], ["Ti", 0.5172, 0.1229, 0.7924], ["Ti", 0.0025, 0.8512, 0.6739], ["O", 0.9926, 0.6546, 0.6979], ["Ti", 0.4573, 0.7994, 0.6724], ["O", 0.6094, 0.2817, 0.8129], ["Ti", 0.9072, 0.3487, 0.8649], ["Ti", 0.5087, 0.3281, 0.6715], ["O", 0.1157, 0.1954, 0.7278], ["Y", 0.3216, 0.9886, 0.8621], ["O", 0.0284, 0.3336, 0.7627], ["O", 0.8753, 0.1892, 0.9565], ["O", 0.5188, 0.6588, 0.916], ["O", 0.4983, 0.465, 0.6529], ["O", 0.4846, 0.4207, 0.7829]]}, "structure_after_r2scan": {"lattice_angstrom": [[9.567, 5.524, 0.0], [-9.567, 5.524, 0.0], [0.0, 0.0, 45.921]], "sites_fractional": [["Ga", 0.9967, 0.4962, 0.6092], ["Ga", 0.1659, 0.8348, 0.6106], ["Ga", 0.9952, 0.9955, 0.6113], ["Ga", 0.1613, 0.3282, 0.6084], ["Ga", 0.3281, 0.6625, 0.6114], ["Ga", 0.3335, 0.1653, 0.6111], ["Ga", 0.4986, 0.4965, 0.613], ["Ga", 0.6584, 0.829, 0.612], ["Ga", 0.4961, 0.9964, 0.611], ["Ga", 0.6646, 0.3305, 0.6102], ["Ga", 0.8343, 0.6659, 0.6107], ["Ga", 0.8278, 0.1649, 0.6125], ["N", 0.1638, 0.6662, 0.5972], ["N", 0.3321, 0.9994, 0.5967], ["N", 0.1642, 0.1611, 0.5975], ["N", 0.3331, 0.4979, 0.5977], ["N", 0.4932, 0.8293, 0.5966], ["N", 0.4982, 0.3324, 0.5968], ["N", 0.6654, 0.6642, 0.5986], ["N", 0.828, 0.9967, 0.5985], ["N", 0.6616, 0.163, 0.5968], ["N", 0.8308, 0.4985, 0.5966], ["N", 0.9983, 0.8314, 0.5965], ["N", 0.9929, 0.3283, 0.5959], ["Ga", 0.1668, 0.6672, 0.5546], ["Ga", 0.3337, 0.0002, 0.5545], ["Ga", 0.1666, 0.1653, 0.5546], ["Ga", 0.3344, 0.5005, 0.5548], ["Ga", 0.499, 0.8331, 0.5545], ["Ga", 0.4998, 0.3335, 0.5546], ["Ga", 0.6663, 0.6662, 0.5553], ["Ga", 0.8324, 0.9998, 0.5553], ["Ga", 0.666, 0.166, 0.5546], ["Ga", 0.8328, 0.4999, 0.5543], ["Ga", 0.9999, 0.8331, 0.5544], ["Ga", 0.9981, 0.3321, 0.554], ["N", 0.0, 0.5, 0.5405], ["N", 0.1667, 0.8333, 0.5405], ["N", 0.0, 0.0, 0.5405], ["N", 0.1667, 0.3333, 0.5405], ["N", 0.3333, 0.6667, 0.5405], ["N", 0.3333, 0.1667, 0.5405], ["N", 0.5, 0.5, 0.5405], ["N", 0.6667, 0.8333, 0.5405], ["N", 0.5, 0.0, 0.5405], ["N", 0.6667, 0.3333, 0.5405], ["N", 0.8333, 0.6667, 0.5405], ["N", 0.8333, 0.1667, 0.5405], ["Ga", 0.0, 0.5, 0.4979], ["Ga", 0.1667, 0.8333, 0.4979], ["Ga", 0.0, 0.0, 0.4979], ["Ga", 0.1667, 0.3333, 0.4979], ["Ga", 0.3333, 0.6667, 0.4979], ["Ga", 0.3333, 0.1667, 0.4979], ["Ga", 0.5, 0.5, 0.4979], ["Ga", 0.6667, 0.8333, 0.4979], ["Ga", 0.5, 0.0, 0.4979], ["Ga", 0.6667, 0.3333, 0.4979], ["Ga", 0.8333, 0.6667, 0.4979], ["Ga", 0.8333, 0.1667, 0.4979], ["N", 0.1667, 0.6667, 0.4839], ["N", 0.3333, 1.0, 0.4839], ["N", 0.1667, 0.1667, 0.4839], ["N", 0.3333, 0.5, 0.4839], ["N", 0.5, 0.8333, 0.4839], ["N", 0.5, 0.3333, 0.4839], ["N", 0.6667, 0.6667, 0.4839], ["N", 0.8333, 1.0, 0.4839], ["N", 0.6667, 0.1667, 0.4839], ["N", 0.8333, 0.5, 0.4839], ["N", 0.0, 0.8333, 0.4839], ["N", 1.0, 0.3333, 0.4839], ["Ga", 0.1667, 0.6667, 0.4413], ["Ga", 0.3333, 1.0, 0.4413], ["Ga", 0.1667, 0.1667, 0.4413], ["Ga", 0.3333, 0.5, 0.4413], ["Ga", 0.5, 0.8333, 0.4413], ["Ga", 0.5, 0.3333, 0.4413], ["Ga", 0.6667, 0.6667, 0.4413], ["Ga", 0.8333, 1.0, 0.4413], ["Ga", 0.6667, 0.1667, 0.4413], ["Ga", 0.8333, 0.5, 0.4413], ["Ga", 0.0, 0.8333, 0.4413], ["Ga", 1.0, 0.3333, 0.4413], ["N", 0.0, 0.5, 0.4274], ["N", 0.1667, 0.8333, 0.4274], ["N", 0.0, 0.0, 0.4274], ["N", 0.1667, 0.3333, 0.4274], ["N", 0.3333, 0.6667, 0.4274], ["N", 0.3333, 0.1667, 0.4274], ["N", 0.5, 0.5, 0.4274], ["N", 0.6667, 0.8333, 0.4274], ["N", 0.5, 0.0, 0.4274], ["N", 0.6667, 0.3333, 0.4274], ["N", 0.8333, 0.6667, 0.4274], ["N", 0.8333, 0.1667, 0.4274], ["Ga", 0.0, 0.5, 0.3848], ["Ga", 0.1667, 0.8333, 0.3848], ["Ga", 0.0, 0.0, 0.3848], ["Ga", 0.1667, 0.3333, 0.3848], ["Ga", 0.3333, 0.6667, 0.3848], ["Ga", 0.3333, 0.1667, 0.3848], ["Ga", 0.5, 0.5, 0.3848], ["Ga", 0.6667, 0.8333, 0.3848], ["Ga", 0.5, 0.0, 0.3848], ["Ga", 0.6667, 0.3333, 0.3848], ["Ga", 0.8333, 0.6667, 0.3848], ["Ga", 0.8333, 0.1667, 0.3848], ["N", 0.1667, 0.6667, 0.3708], ["N", 0.3333, 1.0, 0.3708], ["N", 0.1667, 0.1667, 0.3708], ["N", 0.3333, 0.5, 0.3708], ["N", 0.5, 0.8333, 0.3708], ["N", 0.5, 0.3333, 0.3708], ["N", 0.6667, 0.6667, 0.3708], ["N", 0.8333, 1.0, 0.3708], ["N", 0.6667, 0.1667, 0.3708], ["N", 0.8333, 0.5, 0.3708], ["N", 0.0, 0.8333, 0.3708], ["N", 1.0, 0.3333, 0.3708], ["H", 0.3333, 1.0, 0.3486], ["H", 0.1667, 0.1667, 0.3486], ["H", 0.3333, 0.5, 0.3486], ["H", 0.5, 0.8333, 0.3486], ["H", 0.6667, 0.6667, 0.3486], ["H", 0.6667, 0.1667, 0.3486], ["H", 0.8333, 0.5, 0.3486], ["H", 0.0, 0.8333, 0.3486], ["H", 1.0, 0.3333, 0.3486], ["Ga", 0.0031, 0.5025, 0.0007], ["Ga", 0.1713, 0.835, 0.0002], ["Ga", 0.0055, 0.0059, 0.0004], ["Ga", 0.171, 0.3359, 0.0011], ["Ga", 0.3374, 0.6681, 0.0015], ["Ga", 0.3357, 0.1657, 0.9988], ["Ga", 0.5015, 0.4998, 0.0018], ["Ga", 0.6748, 0.8389, 0.9999], ["Ga", 0.5041, 0.0035, 0.0001], ["Ga", 0.6716, 0.3369, 0.0], ["Ga", 0.8368, 0.6677, 0.9986], ["Ga", 0.8421, 0.171, 0.9977], ["N", 0.1699, 0.6685, 0.0144], ["N", 0.3365, 0.0023, 0.0142], ["N", 0.1738, 0.1704, 0.0143], ["N", 0.3354, 0.5015, 0.0154], ["N", 0.5061, 0.8371, 0.0133], ["N", 0.5018, 0.3312, 0.0135], ["N", 0.6708, 0.6694, 0.0132], ["N", 0.8394, 0.0064, 0.0143], ["N", 0.6742, 0.1696, 0.0126], ["N", 0.8376, 0.5033, 0.0146], ["N", 0.0036, 0.8363, 0.0128], ["N", 0.0038, 0.3358, 0.0138], ["Ga", 0.1667, 0.6668, 0.0567], ["Ga", 0.3336, 0.0006, 0.0565], ["Ga", 0.168, 0.1672, 0.0565], ["Ga", 0.3331, 0.4999, 0.0572], ["Ga", 0.5011, 0.8341, 0.0562], ["Ga", 0.4998, 0.3322, 0.0563], ["Ga", 0.6678, 0.6675, 0.0561], ["Ga", 0.8343, 0.0016, 0.0564], ["Ga", 0.6684, 0.1673, 0.0558], ["Ga", 0.8339, 0.5007, 0.0565], ["Ga", 0.0002, 0.8335, 0.0559], ["Ga", 1.0, 0.3332, 0.0563], ["N", 0.0, 0.5, 0.0705], ["N", 0.1667, 0.8333, 0.0705], ["N", 0.0, 0.0, 0.0705], ["N", 0.1667, 0.3333, 0.0705], ["N", 0.3333, 0.6667, 0.0705], ["N", 0.3333, 0.1667, 0.0705], ["N", 0.5, 0.5, 0.0705], ["N", 0.6667, 0.8333, 0.0705], ["N", 0.5, 0.0, 0.0705], ["N", 0.6667, 0.3333, 0.0705], ["N", 0.8333, 0.6667, 0.0705], ["N", 0.8333, 0.1667, 0.0705], ["Ga", 0.0, 0.5, 0.1131], ["Ga", 0.1667, 0.8333, 0.1131], ["Ga", 0.0, 0.0, 0.1131], ["Ga", 0.1667, 0.3333, 0.1131], ["Ga", 0.3333, 0.6667, 0.1131], ["Ga", 0.3333, 0.1667, 0.1131], ["Ga", 0.5, 0.5, 0.1131], ["Ga", 0.6667, 0.8333, 0.1131], ["Ga", 0.5, 0.0, 0.1131], ["Ga", 0.6667, 0.3333, 0.1131], ["Ga", 0.8333, 0.6667, 0.1131], ["Ga", 0.8333, 0.1667, 0.1131], ["N", 0.1667, 0.6667, 0.1271], ["N", 0.3333, 1.0, 0.1271], ["N", 0.1667, 0.1667, 0.1271], ["N", 0.3333, 0.5, 0.1271], ["N", 0.5, 0.8333, 0.1271], ["N", 0.5, 0.3333, 0.1271], ["N", 0.6667, 0.6667, 0.1271], ["N", 0.8333, 1.0, 0.1271], ["N", 0.6667, 0.1667, 0.1271], ["N", 0.8333, 0.5, 0.1271], ["N", 0.0, 0.8333, 0.1271], ["N", 1.0, 0.3333, 0.1271], ["Ga", 0.1667, 0.6667, 0.1697], ["Ga", 0.3333, 1.0, 0.1697], ["Ga", 0.1667, 0.1667, 0.1697], ["Ga", 0.3333, 0.5, 0.1697], ["Ga", 0.5, 0.8333, 0.1697], ["Ga", 0.5, 0.3333, 0.1697], ["Ga", 0.6667, 0.6667, 0.1697], ["Ga", 0.8333, 1.0, 0.1697], ["Ga", 0.6667, 0.1667, 0.1697], ["Ga", 0.8333, 0.5, 0.1697], ["Ga", 0.0, 0.8333, 0.1697], ["Ga", 1.0, 0.3333, 0.1697], ["N", 0.0, 0.5, 0.1836], ["N", 0.1667, 0.8333, 0.1836], ["N", 0.0, 0.0, 0.1836], ["N", 0.1667, 0.3333, 0.1836], ["N", 0.3333, 0.6667, 0.1836], ["N", 0.3333, 0.1667, 0.1836], ["N", 0.5, 0.5, 0.1836], ["N", 0.6667, 0.8333, 0.1836], ["N", 0.5, 0.0, 0.1836], ["N", 0.6667, 0.3333, 0.1836], ["N", 0.8333, 0.6667, 0.1836], ["N", 0.8333, 0.1667, 0.1836], ["Ga", 0.0, 0.5, 0.2262], ["Ga", 0.1667, 0.8333, 0.2262], ["Ga", 0.0, 0.0, 0.2262], ["Ga", 0.1667, 0.3333, 0.2262], ["Ga", 0.3333, 0.6667, 0.2262], ["Ga", 0.3333, 0.1667, 0.2262], ["Ga", 0.5, 0.5, 0.2262], ["Ga", 0.6667, 0.8333, 0.2262], ["Ga", 0.5, 0.0, 0.2262], ["Ga", 0.6667, 0.3333, 0.2262], ["Ga", 0.8333, 0.6667, 0.2262], ["Ga", 0.8333, 0.1667, 0.2262], ["N", 0.1667, 0.6667, 0.2402], ["N", 0.3333, 1.0, 0.2402], ["N", 0.1667, 0.1667, 0.2402], ["N", 0.3333, 0.5, 0.2402], ["N", 0.5, 0.8333, 0.2402], ["N", 0.5, 0.3333, 0.2402], ["N", 0.6667, 0.6667, 0.2402], ["N", 0.8333, 1.0, 0.2402], ["N", 0.6667, 0.1667, 0.2402], ["N", 0.8333, 0.5, 0.2402], ["N", 0.0, 0.8333, 0.2402], ["N", 1.0, 0.3333, 0.2402], ["H", 0.3333, 1.0, 0.2624], ["H", 0.1667, 0.1667, 0.2624], ["H", 0.3333, 0.5, 0.2624], ["H", 0.5, 0.8333, 0.2624], ["H", 0.6667, 0.6667, 0.2624], ["H", 0.6667, 0.1667, 0.2624], ["H", 0.8333, 0.5, 0.2624], ["H", 0.0, 0.8333, 0.2624], ["H", 1.0, 0.3333, 0.2624], ["O", 0.4777, 0.1036, 0.9051], ["O", 0.9955, 0.49, 0.6497], ["O", 0.966, 0.7743, 0.8692], ["O", 0.6795, 0.5307, 0.8306], ["O", 0.1752, 0.8712, 0.6506], ["Ti", 0.1971, 0.7489, 0.7284], ["O", 0.6034, 0.8219, 0.7626], ["O", 0.3523, 0.017, 0.8085], ["O", 0.1278, 0.3202, 0.6471], ["Y", 0.8459, 0.746, 0.8256], ["Ti", 0.3773, 0.5326, 0.9384], ["Ti", 0.4527, 0.5193, 0.7135], ["O", 0.9103, 0.8514, 0.7073], ["O", 0.3077, 0.8296, 0.7618], ["Ti", 0.1867, 0.8908, 0.7819], ["O", 0.192, 0.5176, 0.9204], ["Y", 0.6356, 0.3768, 0.8624], ["Ti", 0.6355, 0.2889, 0.7269], ["Ti", 0.2523, 0.625, 0.8363], ["O", 0.9796, 0.9589, 0.6508], ["O", 0.1961, 0.5905, 0.7355], ["Y", 0.561, 0.7875, 0.853], ["O", 0.0039, 0.5021, 0.96], ["O", 0.1272, 0.0309, 0.8529], ["O", 0.7181, 0.2274, 0.8689], ["O", 0.4153, 0.7514, 0.8177], ["O", 0.7277, 0.4497, 0.6994], ["Ti", 0.2449, 0.2053, 0.8376], ["O", 0.8667, 0.8574, 0.9142], ["Y", 0.8381, 0.6271, 0.7363], ["O", 0.0252, 0.3862, 0.6999], ["O", 0.6211, 0.9573, 0.6946], ["O", 0.8707, 0.6697, 0.6514], ["O", 0.7919, 0.6467, 0.7818], ["O", 0.4915, 0.1746, 0.7561], ["Ti", 0.3224, 0.9976, 0.6774], ["O", 0.3581, 0.5876, 0.8639], ["O", 0.1721, 0.3299, 0.9603], ["O", 0.7371, 0.2184, 0.7135], ["O", 0.7061, 0.516, 0.9066], ["O", 0.0602, 0.8118, 0.8076], ["O", 0.7344, 0.4123, 0.7561], ["Ti", 0.8499, 0.996, 0.9367], ["O", 0.2143, 0.2492, 0.8001], ["Y", 0.6989, 0.8422, 0.7205], ["Ti", 0.812, 0.4972, 0.9384], ["Ti", 0.6625, 0.461, 0.7926], ["O", 0.2738, 0.4466, 0.6941], ["O", 0.7872, 0.1539, 0.6513], ["O", 0.471, 0.6976, 0.7039], ["O", 0.0581, 0.1072, 0.9098], ["O", 0.3285, 0.8275, 0.9158], ["Ti", 0.7024, 0.6831, 0.9068], ["O", 0.6754, 0.3423, 0.6506], ["O", 0.8772, 0.9728, 0.7514], ["O", 0.6979, 0.7147, 0.8696], ["Y", 0.3337, 0.2606, 0.758], ["Ti", 0.1974, 0.6876, 0.9363], ["O", 0.6397, 0.6227, 0.7237], ["O", 0.9281, 0.1073, 0.7991], ["O", 0.9458, 0.3092, 0.8294], ["O", 0.7382, 0.0204, 0.9083], ["Ti", 0.0353, 0.6535, 0.8734], ["O", 0.3001, 0.3649, 0.9122], ["O", 0.5014, 0.1515, 0.693], ["O", 0.2036, 0.7617, 0.8518], ["Ti", 0.0419, 0.0126, 0.7337], ["Y", 0.3774, 0.6728, 0.7722], ["Ti", 0.0459, 0.9513, 0.8897], ["Ti", 0.7502, 0.9651, 0.7864], ["O", 0.8412, 0.6506, 0.959], ["O", 0.725, 0.8555, 0.8183], ["O", 0.3443, 0.4713, 0.7466], ["O", 0.4874, 0.0195, 0.9607], ["O", 0.3011, 0.6452, 0.6521], ["O", 0.6892, 0.3623, 0.9607], ["O", 0.4694, 0.4866, 0.9629], ["Ti", 0.6258, 0.0798, 0.893], ["O", 0.4616, 0.3486, 0.7108], ["O", 0.2006, 0.9685, 0.904], ["O", 0.7221, 0.8793, 0.961], ["O", 0.1851, 0.3092, 0.8543], ["O", 0.0384, 0.6476, 0.9127], ["O", 0.1993, 0.8305, 0.9605], ["Ti", 0.6574, 0.1187, 0.6784], ["O", 0.6482, 0.0533, 0.7913], ["O", 0.1749, 0.9831, 0.6988], ["O", 0.3298, 0.6525, 0.9616], ["O", 0.1965, 0.5146, 0.8049], ["Ti", 0.0576, 0.2874, 0.8002], ["O", 0.4795, 0.978, 0.6518], ["Ti", 0.2114, 0.4283, 0.8849], ["O", 0.8765, 0.4961, 0.8596], ["Ti", 0.983, 0.3519, 0.9335], ["O", 0.0649, 0.772, 0.7489], ["O", 0.5945, 0.7926, 0.6497], ["O", 0.323, 0.8465, 0.6972], ["Ti", 0.1505, 0.4587, 0.6688], ["O", 0.366, 0.1702, 0.6513], ["O", 0.0115, 0.2986, 0.8949], ["Ti", 0.1372, 0.388, 0.7285], ["Ti", 0.1844, 0.192, 0.9394], ["O", 0.305, 0.1365, 0.9571], ["O", 0.521, 0.9548, 0.8655], ["O", 0.1058, 0.5141, 0.866], ["Ti", 0.8766, 0.5268, 0.6724], ["O", 0.8483, 0.3659, 0.9163], ["O", 0.1689, 0.0319, 0.7624], ["O", 0.0196, 0.0436, 0.961], ["O", 0.4053, 0.2261, 0.8534], ["Ti", 0.3544, 0.993, 0.9363], ["Ti", 0.5311, 0.1234, 0.7921], ["Ti", 0.011, 0.8509, 0.6737], ["O", 0.0015, 0.6569, 0.6971], ["Ti", 0.4666, 0.7986, 0.6727], ["O", 0.6225, 0.2822, 0.8125], ["Ti", 0.9188, 0.3478, 0.8644], ["Ti", 0.5157, 0.3271, 0.6712], ["O", 0.1313, 0.198, 0.7275], ["Y", 0.3333, 0.9891, 0.8616], ["O", 0.0431, 0.3325, 0.763], ["O", 0.8796, 0.1872, 0.9566], ["O", 0.5287, 0.6565, 0.9164], ["O", 0.502, 0.4632, 0.6529], ["O", 0.4978, 0.4249, 0.783]]}, "definitions": "The barrier for holes is the channel's valence edge less the insulator's, and that for electrons is the insulator's conduction edge less the channel's. By our own rule, the glass's valence edge passes over one filled level for every 20 anions, which in oxides usually puts it 0.2 to 0.7 eV under the highest, and with nitrogen can put it further. Its conduction edge passes over up to as many empty levels that are spread over fewer than ten atoms.", "notes_on_the_results": {"known_limit": "Against 12 measured cases on GaN and SiC, ten of this method's conduction edges were within about 0.8 eV, as often high as low. MgO's was about 3 eV too low, and that of an oxide of Al and Ti 1.5 eV too high. So a change in the barrier for electrons between insulators was no better than predicting none. "}, "run_times": ["r²SCAN and HSE06 on the channel's crystal (4 atoms): 11 s on 16 vCPUs (Intel Xeon).", "melt, quench and vibrations of the glass with PET-MAD, 6 runs (116 atoms): 1,840 to 1,941 s each on 4 vCPUs (AMD EPYC).", "r²SCAN relaxation of the glass in the DFT code, 6 runs (116 atoms): 172 to 366 s each on 16 vCPUs (AMD EPYC).", "levels of the glass in the DFT code, once with HSE06 and twice with dielectric-dependent PBE0, 6 runs (116 atoms): 298 to 775 s each on 16 vCPUs (AMD EPYC, Intel Xeon).", "melt and quench of the insulator on the channel with PET-MAD, 10 runs (293 atoms): 1,028 to 1,683 s each on 16 vCPUs (AMD EPYC).", "r²SCAN relaxation of the stack in the DFT code, 10 runs (383 atoms): 350 to 833 s each on 16 vCPUs (AMD EPYC)."]}